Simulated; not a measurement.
{"formula": "Th3Bi2N2", "space_group": "C2/m", "property": "electric field gradients and quadrupole couplings", "method": {"name": "r²SCAN+rVV10", "program": "dft", "known_error": "In our tests on 74 crystals, 83 quadrupole couplings of various elements lay typically 10% from the measured ones, and within 25% four times in five, though small ones can be far off."}, "notes": ["The gradients are for atoms at rest. Vzz is the tensor's principal value of largest size. A coupling is the size of eQVzz/h, for the isotope's tabulated quadrupole moment Q (Stone, IAEA, INDC(NDS)-0833, 2021, and for Bi arXiv:2503.19488). A site's number counts its element's sites in the structure's order. The gradients are calculated with harder PAW data than usual, which can change the gradients at elements other than Bi by about a tenth.", "Spin–orbit coupling is left out, which can move the gradients at and beside Th and Bi. In our tests it moved some heavy elements' by next to nothing, and Bi's in Bi₂Se₃ by over half."], "caution": "Some of these results are doubtful; see the notes after them.", "values": {"sites": {"Th1": {"Vzz_1e21_V_per_m2": -65.1, "asymmetry": 0.01, "isotope": "229Th", "quadrupole_coupling_size_MHz": 4894, "highest_NQR_line_MHz": 1468}, "Th2": {"Vzz_1e21_V_per_m2": 37.8, "asymmetry": 0.7, "isotope": "229Th", "quadrupole_coupling_size_MHz": 2843, "highest_NQR_line_MHz": 790}, "Bi": {"Vzz_1e21_V_per_m2": 31.6, "asymmetry": 0.02, "Vzz_axis": "at 75° to its shortest bond (to Th)", "isotope": "209Bi", "quadrupole_coupling_size_MHz": 322, "highest_NQR_line_MHz": 53.7}, "N": {"Vzz_1e21_V_per_m2": -0.85, "asymmetry": 0.1, "isotope": "14N", "quadrupole_coupling_size_MHz": 0.42, "highest_NQR_line_MHz": 0.326}}}, "structure": {"cell": {"a": 12.863, "b": 4.19, "c": 7.858, "beta": 123.09}, "sites": [["Th", "2a", 0, 0, 0], ["Th", "4i", 0.1951, 0, 0.7717], ["Bi", "4i", 0.4274, 0, 0.6432], ["N", "4i", 0.2041, 0, 0.076]], "relaxed_in": "r²SCAN+rVV10", "starting_structure": "a calculated one from the Alexandria database"}, "ground_state": {"method": "r²SCAN+rVV10", "program": "dft", "energy_above_hull_meV_per_atom": 0, "magnetic_order": "none"}, "notes_on_the_results": {"notes": ["By Löwdin's projections, Bi's p orbital along the axis of Vzz holds 1.20 electrons, and the two across it 1.28 each on average. These counts move charge from anions to cations, so they compare only between sites with like neighbours, and to about 0.03 electron. In our tests an imbalance of under 0.2 electron followed the gradient poorly.", "At Th1, Th2 and N, a coarser mesh of k-points may change the gradient by up to a quarter, or by 0.04 × 10²¹ V/m² where it is small.", "The remaining notes are on the crystal's structure and ground state.", "The ground state's bands, in r²SCAN+rVV10, touch or overlap only slightly, and that functional can close a real gap.", "Spin–orbit coupling takes the ground state's density of states at the Fermi level from 0.03 to 0.06 per eV per atom."]}, "run_times": {"this_property": ["r²SCAN+rVV10 single point with electric field gradients, 2 runs (7 atoms, 800 eV cutoff): 68 s (1,080 k-points) and 2.1 min (2,304 k-points) on 16 vCPUs (Intel Xeon).", "r²SCAN+rVV10 single point (7 atoms, 540 k-points): 18 s on 16 vCPUs (Intel Xeon).", "Together these used 56 vCPU-minutes."]}}